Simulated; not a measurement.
{"formula": "FeGeMoO6", "space_group": "P4_2nm", "property": "altermagnetism and spin splitting", "method": {"name": "r²SCAN+U (U = 2.5 eV on Fe and 2.7 eV on Mo)", "program": "dft", "known_error": "Its classing of a given order agreed with a second analysis for all 137 antiferromagnets in our tests, so it is as sure as the calculated order and structure."}, "notes": ["The remaining notes are on the crystal's structure and ground state.", "The gap in r²SCAN+U may be too narrow, but a U on Mo or W can also open a gap in a crystal that is really a metal.", "r²SCAN+U can choose the wrong magnetic order, or give one to a crystal that really has none."], "structure": {"cell": {"a": 4.528, "c": 9.044}, "sites": [["Fe", "2a", 0, 0, 0], ["Ge", "2a", 0, 0, 0.3373], ["Mo", "2a", 0, 0, 0.6698], ["O", "4c", 0.1897, 0.1897, 0.4991], ["O", "4c", 0.1987, 0.1987, 0.1801], ["O", "4c", 0.2066, 0.2066, 0.836]], "relaxed_in": "r²SCAN+U (U = 2.5 eV on Fe and 2.7 eV on Mo)", "starting_structure": "a calculated one from the Alexandria database"}, "values": {"is_altermagnet": false, "largest_spin_moment_within_a_sphere_μB": 3.99, "best_other_order_less_best_altermagnet_meV_per_magnetic_atom": -25}, "ground_state": {"method": "r²SCAN+U", "program": "dft", "energy_above_hull_meV_per_atom": 13, "magnetic_order": "antiferromagnetic"}, "notes_on_the_results": {"notes": ["In the calculated order, spins are opposed in all of the Fe–Mo pairs at 2.99 Å and in half at 3.55 Å. The real crystal's pattern can be another.", "It isn't an altermagnet, since a translation takes one spin's atoms to the other's, which makes the two spins' bands the same at every k-point. Of the orders that were searched, the best altermagnet lies 25 meV per Fe or Mo atom higher. That compares the best order of each sort on the structure and k-points of the search's rougher runs, and so leaves out what each gains by relaxing."]}}